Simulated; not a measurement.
{"formula": "C9H14CuF3O3S", "space_group": "P-1", "property": "band gap", "method": {"name": "HSE06, without phonons or spin–orbit coupling, but for the values that name the coupling", "program": "dft"}, "notes": ["HSE06's band edges were sought on its k-mesh, at points where the ground state's bands lie at or near their edges, and where its own levels pointed to a narrower gap. So a place that symmetry doesn't fix is usually taken from those bands, and is only rough.", "Coordinates of k are in the reciprocal axes of the conventional cell.", "The remaining notes are on the crystal's structure and ground state.", "r²SCAN binds monovalent Cu in oxides too weakly against divalent Cu and the metal, by about 0.1 eV for each Cu atom in our test against measurement. So it makes Cu₂O unstable against CuO and Cu, though the real one is stable."], "structure": {"cell": {"a": 4.962, "b": 10.735, "c": 11.194, "alpha": 89.83, "beta": 78.53, "gamma": 82.31}, "sites": [["Cu", "2i", 0.1464, 0.1237, 0.4107], ["H", "2i", 0.0602, 0.6758, 0.0537], ["H", "2i", 0.0262, 0.4935, 0.1958], ["H", "2i", 0.1235, 0.8826, 0.9691], ["H", "2i", 0.1467, 0.6775, 0.6236], ["H", "2i", 0.1737, 0.6664, 0.8959], ["H", "2i", 0.2062, 0.8702, 0.7176], ["H", "2i", 0.1922, 0.0029, 0.1441], ["H", "2i", 0.2164, 0.1226, 0.9512], ["H", "2i", 0.2543, 0.4484, 0.9785], ["H", "2i", 0.3011, 0.3999, 0.3507], ["H", "2i", 0.3847, 0.4982, 0.1604], ["H", "2i", 0.3935, 0.1262, 0.1385], ["H", "2i", 0.4442, 0.3115, 0.0181], ["H", "2i", 0.4648, 0.2816, 0.2431], ["C", "2i", -0.0021, 0.1606, 0.2607], ["C", "2i", 0.0054, 0.3004, 0.0321], ["C", "2i", 0.0336, 0.2714, 0.3159], ["C", "2i", 0.0674, 0.1571, 0.0341], ["C", "2i", 0.1814, 0.1052, 0.1451], ["C", "2i", 0.2275, 0.4346, 0.1694], ["C", "2i", 0.2459, 0.3729, 0.0444], ["C", "2i", 0.2715, 0.345, 0.2733], ["C", "2i", 0.4068, 0.7315, 0.3071], ["O", "2i", 0.2517, 0.9392, 0.4408], ["O", "2i", 0.3351, 0.0695, 0.7222], ["O", "2i", 0.324, 0.1947, 0.5373], ["S", "2i", 0.484, 0.1331, 0.6227], ["F", "2i", 0.2691, 0.6625, 0.391], ["F", "2i", 0.2455, 0.7713, 0.2291], ["F", "2i", 0.3669, 0.3404, 0.7532]], "relaxed_in": "r²SCAN+rVV10", "starting_structure": "a measured one from the Crystallography Open Database"}, "values": {"band_gap_eV": 5.61, "gap_type": "indirect", "valence_top_at": "zone-boundary point k = (0.5, 0, 0)", "conduction_bottom_at": "zone-boundary point k = (0, 0.5, −0.5)", "least_direct_gap_eV": 5.68, "least_direct_gap_at": "near k = (0.14, 0.49, 0.37)", "band_gap_with_spin_orbit_eV": 5.6}, "ground_state": {"method": "r²SCAN+rVV10", "program": "dft", "energy_above_hull_meV_per_atom": 240, "band_gap_eV": 4.17, "magnetic_order": "none"}, "notes_on_the_results": {"notes": ["The gap with spin–orbit coupling is HSE06's, less the 0.01 eV that the coupling takes from the gap in r²SCAN on this structure.", "The remaining notes are on the crystal's structure and ground state.", "Its volume ends 6% smaller than in the measured structure from which it began. The calculation leaves out thermal and zero-point expansion."], "on_the_method": {"known_error": "In our tests on crystals other than halides to which it gave 4 to 6 eV, HSE06 missed 14 measured band gaps by 0.4 eV on average, nearly always too narrow, and 28 edges of absorption by as much, either way."}}, "run_times": {"this_property": ["HSE06 single point with band energies (62 atoms, 12 k-points, bands at 7 k-points): 44 s on 32 vCPUs (AMD EPYC).", "r²SCAN single point, 2 runs (62 atoms): 20 s (20 k-points) and 31 s (84 k-points) on 16 vCPUs (AMD EPYC).", "r²SCAN single point with band energies, 3 runs (62 atoms, 20 k-points): from 12 s (bands at 15 k-points) to 31 s (bands at 68 k-points) on 16 vCPUs (AMD EPYC), summing to 73 s.", "r²SCAN+SOC single point with band energies (62 atoms, 20 k-points, with a search for the band edges over many further k-points): 56 s on 16 vCPUs (AMD EPYC).", "Together these used 71 vCPU-minutes.", "Of these, the runs added for a study of the band edges with spin–orbit coupling (methods run: r²SCAN, r²SCAN+SOC) used 48 vCPU-minutes.", "A calculation may also rest on runs that weren't added for it."]}}